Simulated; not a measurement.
{"formula": "CsRuAgH6", "space_group": "Cm", "property": "band gap", "method": {"name": "HSE06, without phonons or spin–orbit coupling, but for the values that name the coupling", "program": "dft", "known_error": "In our tests on 13 compounds of Ru, Rh or Os without moments, to which it gave under 2.3 eV, HSE06's gap was always wider than the measured one, by 0.35 eV on average."}, "notes": ["HSE06's band edges were sought on its k-mesh, at points where the ground state's bands lie at or near their edges, and where its own levels pointed to a narrower gap. So a place that symmetry doesn't fix is usually taken from those bands, and is only rough.", "Coordinates of k are in the reciprocal axes of the conventional cell."], "values": {"band_gap_eV": 2.08, "gap_type": "indirect", "valence_top_at": "zone-boundary point k = (1, 0, −0.5)", "conduction_bottom_at": "near k = (0, 0.52, 0.5)", "least_direct_gap_eV": 3.1, "least_direct_gap_at": "near k = (0, 0.52, 0.5)", "band_gap_with_spin_orbit_eV": 2.07}, "structure": {"cell": {"a": 10.129, "b": 3.566, "c": 6.665, "beta": 101.37}, "sites": [["Cs", "2a", 0, 0, 0], ["Ru", "2a", 0.364, 0, 0.4632], ["Ag", "2a", 0.6603, 0, 0.539], ["H", "2a", 0.2001, 0, 0.3855], ["H", "2a", 0.3038, 0, 0.6849], ["H", "2a", 0.3157, 0, 0.2153], ["H", "2a", 0.4893, 0, 0.3397], ["H", "2a", 0.5044, 0, 0.6567], ["H", "2a", 0.888, 0, 0.4418]], "relaxed_in": "r²SCAN", "starting_structure": "a calculated one from the Alexandria database"}, "ground_state": {"method": "r²SCAN", "program": "dft", "energy_above_hull_meV_per_atom": 91, "band_gap_eV": 0.88, "magnetic_order": "none"}, "notes_on_the_results": {"notes": ["The gap with spin–orbit coupling is HSE06's, less the 0.01 eV that the coupling takes from the gap in r²SCAN on this structure."]}, "run_times": {"this_property": ["HSE06 single point with band energies (9 atoms, 128 k-points, bands at 2 k-points): 20 s on 16 vCPUs (Intel Xeon).", "r²SCAN+SOC single point with band energies (9 atoms, 120 k-points, with a search for the band edges over many further k-points): 25 s on 16 vCPUs (Intel Xeon).", "Together these used 12 vCPU-minutes.", "Of these, the runs added for a study of the band edges with spin–orbit coupling (methods run: r²SCAN+SOC) used 6.7 vCPU-minutes.", "A calculation may also rest on runs that weren't added for it."]}}